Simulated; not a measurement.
{"formula": "Mn2FeNbO6", "space_group": "R3", "property": "surface energy and band edges", "of": {"face": "(0 0 0 1)", "terminations": ["Mn, with 3 O at 0.74 Å beneath it as cut", "Fe, with 3 O at 0.88 Å beneath it as cut"]}, "method": {"name": "r²SCAN+U (U = 1.7 eV on Mn and 2.5 eV on Fe) on a slab, with HSE06 for the band edges that are marked so", "program": "dft"}, "notes": ["The cut breaks 12.5 Fe–O (2.18 Å) and 12.5 Mn–O (2.25 Å) bonds per nm², for the two new faces together.", "The slab's two sides differ, so its energy and stress are their means, and any pair of numbers is in the order of the terminations.", "With a U, the d or f electrons at a face may have several states, and no other was sought.", "The slab is bare and stoichiometric. A learned potential (PET-OMat) chose its cut and starting positions, from which r²SCAN+U relaxed it, with its middle held.", "The remaining notes are on the crystal's structure and ground state.", "A non-collinear magnetic order, of which none was calculated, may be lower.", "In our tests on oxides, the gap in r²SCAN with a U missed measured ones by 0.5 eV on average, and was about as often too wide as too narrow.", "r²SCAN+U can choose the wrong magnetic order, or give one to a crystal that really has none."], "caution": "Some of these results are doubtful; see the notes after them.", "values": {"mean_surface_energy_J_per_m2": null, "ionisation_energy_eV": null, "electron_affinity_eV": null}, "structure": {"cell": {"a": 5.263, "c": 13.979}, "sites": [["Mn", "3a", 0, 0, 0], ["Mn", "3a", 0, 0, 0.4939], ["Fe", "3a", 0, 0, 0.719], ["Nb", "3a", 0, 0, 0.2156], ["O", "9b", 0.0491, 0.3416, 0.2804], ["O", "9b", 0.0529, 0.7011, 0.7816]], "relaxed_in": "r²SCAN+U (U = 1.7 eV on Mn and 2.5 eV on Fe)", "starting_structure": "a calculated one from the Materials Project", "slab": {"atoms": 120, "thickness_A": 28.0, "surface_cell": {"a": 5.26, "b": 9.12, "gamma": 90.0}}}, "ground_state": {"method": "r²SCAN+U", "program": "dft", "energy_above_hull_meV_per_atom": 36, "magnetic_order": "antiferromagnetic"}, "notes_on_the_results": {"notes": ["The slab, or the cell that it's set against, may not have kept the crystal's state of spins and orbitals, since the slab has under a quarter of that cell's gap. So its figures are unreliable, and none is given as a value."], "on_the_method": {"known_error": "None applies, since it gives no value."}}, "run_times": {"this_property": ["The learned potential PET-OMat, first guess at the structure, which DFT may not use (20 atoms): 13 s on 4 vCPUs (Intel Xeon).", "The learned potential PET-OMat, screening and relaxations of candidate slabs, 5 runs: from 62 s (at most 96 atoms, 1 face) to 8.0 min (at most 200 atoms, 7 faces) on 16 vCPUs (AMD EPYC), summing to 16 min.", "r²SCAN+U single point, 20 runs (spin-polarised): from 19 s (20 atoms, 72 k-points) to 31 min (100 atoms, 66 k-points, cell with vacuum) on 16 vCPUs (AMD EPYC), summing to 2.3 h.", "r²SCAN+U single point, 3 runs (120 atoms, spin-polarised, cell with vacuum): from 13 min (44 k-points) to 1.7 h (66 k-points) on 32 vCPUs, summing to 2.2 h.", "r²SCAN+U single point, 2 runs (20 atoms, spin-polarised): 33 s (56 k-points) and 41 s (72 k-points) on 4 vCPUs (AMD EPYC).", "r²SCAN+U relaxation in a fixed cell, 4 runs (spin-polarised, cell with vacuum): from 2.4 min (60 atoms, 8 k-points, 7 steps) to 13 min (100 atoms, 15 k-points, 9 steps) on 16 vCPUs (AMD EPYC), summing to 30 min.", "r²SCAN+U relaxation in a fixed cell (120 atoms, 28 k-points, spin-polarised, cell with vacuum, 7 steps): 10 min on 32 vCPUs (AMD EPYC).", "HSE06 single point with band energies (20 atoms, 32 k-points, bands at 4 k-points, spin-polarised): 68 s on 16 vCPUs (AMD EPYC).", "r²SCAN+U single point with band energies (20 atoms, 32 k-points, bands at 1 k-point, spin-polarised): 13 s on 4 vCPUs (AMD EPYC).", "r²SCAN+U single point with band energies (100 atoms, 18 k-points, bands at 22 k-points, spin-polarised, cell with vacuum): 6.6 min on 16 vCPUs (AMD EPYC).", "HSE06 single point, 2 runs (spin-polarised, cell with vacuum): 9.8 min (60 atoms, 8 k-points) and 19 min (80 atoms, 12 k-points) on 16 vCPUs (AMD EPYC).", "Together these used 134 vCPU-hours.", "These runs were for 5 cuts of its faces together."]}}